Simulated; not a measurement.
{"formula": "CuZnF4", "space_group": "C2/c", "property": "phonon spectrum", "method": {"name": "harmonic phonons by finite displacements in r²SCAN", "program": "The DFT code for the forces and phonopy 4.13 for the interpolation, with our own scripts for the force constants and sums", "known_error": "In our tests of r²SCAN on magnetic insulators, mostly with a U, the highest optical frequency at Γ, without any longitudinal shift, was typically 1% from the measured one and at worst 35% (17 crystals), and the entropy, which lacks the spins' part, up to 22% too low (4)."}, "notes": ["The force constants are from frozen waves at 6 distinct wavevectors, on a superlattice that is at least 9 Å across.", "The LO–TO splitting is from Born charges and ε∞ found by perturbation theory with PBEsol+U, on the crystal as relaxed in PBEsol+U, with a U of 7 eV on Cu, so the longitudinal modes and the highest frequency are less sure than the rest.", "The optical frequencies at Γ are without the shift of the longitudinal modes.", "On a superlattice under 10 Å across the displacements may be off by 5% or more, since it has few of the long waves on which they rest.", "The sums over the modes are given whether or not the crystal survives to each temperature, and leave out anharmonicity, thermal expansion and the spins' part.", "An instability between the calculated wavevectors could be missed, as could a weak one to a uniform strain.", "The Debye temperature is that of a Debye spectrum with the same mean frequency, and can lie far from the usual one, which rests on the sound waves.", "The dispersion's lines are in the reciprocal axes of the conventional cell, and run from Γ up to the wave that doubles the primitive cell. A point with * is interpolated, which is least sure for the lowest branches, and can make a real mode imaginary. At ζ = 0 the longitudinal modes have their shift for that direction. On a superlattice under 10 Å across, a low mode with * can be off by half or more, as one was in our test of HfVGe.", "Wavevectors q are in the reciprocal axes of the conventional cell.", "The remaining notes are on the crystal's structure and ground state.", "r²SCAN can choose the wrong magnetic order, or give one to a crystal that really has none."], "caution": "The crystal's structure or ground state is in some doubt; see the notes after the results.", "values": {"has_imaginary_modes": false, "highest_frequency_cm-1": 571, "optical_frequencies_at_gamma_cm-1": [89, 99, 107, 111, 135, 138, 145, 157, 169, 170, 179, 196, 225, 228, 231, 237, 255, 270, 286, 303, 322, 322, 341, 377, 396, 402, 430, 455, 462, 469, 505, 515, 533], "highest_longitudinal_frequency_at_gamma_cm-1": 568, "frequencies_at_zone_boundary_cm-1": {"q = (1, 0, 0)": [33, 43, 55, 86, 95, 102, 129, 134, 144, 154, 161, 163, 178, 197, 202, 216, 231, 236, 236, 245, 260, 275, 311, 312, 323, 366, 375, 380, 380, 382, 481, 497, 508, 521, 532, 571], "q = (0, 0, 1/2)": [56, 56, 87, 87, 110, 110, 139, 139, 140, 140, 154, 154, 178, 178, 200, 200, 251, 251, 255, 255, 286, 286, 303, 303, 325, 325, 383, 383, 405, 405, 481, 481, 499, 499, 546, 546], "q = (1/2, 1/2, 1/2)": [56, 86, 93, 95, 107, 107, 113, 134, 134, 150, 153, 166, 181, 186, 210, 214, 233, 237, 244, 267, 278, 304, 308, 310, 329, 343, 366, 380, 393, 454, 465, 477, 492, 499, 522, 547], "q = (1/2, 1/2, 0)": [63, 74, 78, 93, 100, 105, 118, 120, 137, 140, 157, 180, 187, 191, 219, 228, 234, 237, 244, 264, 272, 287, 311, 318, 331, 354, 366, 378, 394, 422, 460, 482, 504, 506, 525, 544], "q = (1, 0, 1/2)": [78, 78, 89, 89, 104, 104, 118, 118, 128, 128, 158, 158, 178, 178, 213, 213, 226, 226, 239, 239, 270, 270, 331, 331, 345, 345, 366, 366, 442, 442, 456, 456, 513, 513, 531, 531]}, "dispersion_cm-1": {"(ζ, 0, 0)": {"ζ = 0": [0, 0, 0, 89, 99, 108, 111, 135, 138, 155, 157, 169, 177, 179, 210, 225, 228, 231, 240, 255, 270, 286, 310, 322, 322, 341, 377, 396, 402, 430, 462, 467, 505, 515, 533, 564], "ζ = 1/2*": [28, 47, 59, 79, 101, 109, 111, 130, 142, 149, 163, 169, 170, 187, 215, 216, 220, 228, 245, 254, 261, 293, 297, 322, 330, 353, 369, 378, 399, 401, 483, 485, 497, 521, 534, 567], "ζ = 1": [33, 43, 55, 86, 95, 102, 129, 134, 144, 154, 161, 163, 178, 197, 202, 216, 231, 236, 236, 245, 260, 275, 311, 312, 323, 366, 375, 380, 380, 382, 481, 497, 508, 521, 532, 571]}, "(0, ζ, 0)": {"ζ = 0": [0, 0, 0, 89, 99, 107, 111, 138, 145, 155, 157, 170, 179, 181, 196, 228, 231, 231, 237, 255, 286, 288, 303, 322, 341, 377, 395, 396, 402, 430, 455, 469, 484, 506, 515, 533], "ζ = 1/2*": [46, 68, 76, 91, 96, 103, 122, 141, 141, 155, 160, 161, 176, 201, 215, 222, 230, 241, 248, 260, 277, 281, 311, 324, 325, 355, 380, 381, 395, 401, 477, 484, 493, 505, 526, 543], "ζ = 1": [33, 43, 55, 86, 95, 102, 129, 134, 144, 154, 161, 163, 178, 197, 202, 216, 231, 236, 236, 245, 260, 275, 311, 312, 323, 366, 375, 380, 380, 382, 481, 497, 508, 521, 532, 571]}, "(0, 0, ζ)": {"ζ = 0": [0, 0, 0, 89, 99, 107, 111, 135, 138, 157, 164, 169, 178, 179, 204, 225, 228, 231, 254, 255, 270, 286, 316, 322, 322, 341, 377, 396, 402, 430, 462, 462, 505, 515, 533, 553], "ζ = 1/4*": [37, 52, 83, 90, 91, 113, 121, 123, 138, 151, 161, 162, 181, 184, 187, 204, 243, 250, 253, 266, 273, 286, 299, 314, 326, 337, 375, 391, 396, 424, 468, 478, 497, 520, 524, 557], "ζ = 1/2": [56, 56, 87, 87, 110, 110, 139, 139, 140, 140, 154, 154, 178, 178, 200, 200, 251, 251, 255, 255, 286, 286, 303, 303, 325, 325, 383, 383, 405, 405, 481, 481, 499, 499, 546, 546]}}, "density_of_states": {"bin_width_cm-1": 40, "percent_of_modes": [1, 6, 11, 12, 9, 10, 9, 7, 7, 8, 3, 4, 7, 6, 0]}, "mean_frequency_cm-1": 266, "mean_frequency_by_element_cm-1": {"Cu": 210, "Zn": 184, "F": 301}, "debye_temperature_of_the_mean_frequency_K": 511, "widest_gap_cm-1": 0, "zero_point_energy_meV_per_atom": 49.5, "vibrational_free_energy_meV_per_atom": {"50 K": 49, "100 K": 47, "200 K": 34, "298 K": 12, "600 K": -93, "1000 K": -291}, "vibrational_entropy_J_per_K_mol_atoms": {"50 K": 2.1, "100 K": 7.1, "200 K": 17.2, "298 K": 25.1, "600 K": 41.1, "1000 K": 53.5}, "isochoric_heat_capacity_J_per_K_mol_atoms": {"50 K": 4.4, "100 K": 10.7, "200 K": 18.1, "298 K": 21.3, "600 K": 23.9, "1000 K": 24.6}, "isochoric_specific_heat_at_298_K_J_per_g_K": 0.622, "mean_on_site_force_constant_N_per_m": {"Cu": 243, "Zn": 171, "F": 124}, "rms_displacement_along_one_axis_at_298_K_Å": {"Cu": 0.1, "Zn": 0.097, "F": 0.117}, "rms_displacement_along_one_axis_at_0_K_Å": {"Cu": 0.045, "Zn": 0.044, "F": 0.064}, "rms_displacement_by_axis_at_298_K_Å": {"Cu": {"a": 0.086, "b": 0.118, "c": 0.089}, "Zn": {"a": 0.084, "b": 0.115, "c": 0.086}, "F": {"a": 0.11, "b": 0.123, "c": 0.11}}}, "structure": {"cell": {"a": 10.888, "b": 5.546, "c": 4.901, "beta": 112.82}, "sites": [["Cu", "4c", 0.25, 0.25, 0], ["Zn", "4e", 0, 0.1966, 0.25], ["F", "8f", 0.108, 0.1059, 0.6784], ["F", "8f", 0.1349, 0.3818, 0.1707]], "relaxed_in": "r²SCAN", "starting_structure": "a calculated one from the Alexandria database"}, "ground_state": {"method": "r²SCAN", "program": "dft", "energy_above_hull_meV_per_atom": 34, "magnetic_order": "antiferromagnetic"}, "notes_on_the_results": {"notes": ["The zone's boundary is listed only where a wave doubles the cell. The softest mode there has 48% of its kinetic energy on Cu and 44% on F.", "The spectrum has no gap wider than 6 cm⁻¹.", "The forces are those of its calculated antiferromagnetic order at 0 K.", "The remaining notes are on the crystal's structure and ground state.", "Learned potentials relaxed some other structures of this formula and put them higher, and DFT didn't calculate them, so one may still be lower.", "Without a U, the gap in r²SCAN of a compound with moments on an open d shell can be several times too narrow."]}, "run_times": {"this_property": ["r²SCAN single point, 91 runs (spin-polarised): from 14 s (24 atoms, 120 k-points) to 99 s (48 atoms, 60 k-points) on 16 vCPUs, summing to 61 min.", "PBEsol+U single point, 4 runs (24 atoms, spin-polarised): from 11 s (24 k-points, light settings) to 16 s (36 k-points) on 4 vCPUs (AMD EPYC), summing to 53 s.", "PBEsol+U single point (24 atoms, 144 k-points, spin-polarised): 12 s on 16 vCPUs (AMD EPYC).", "PBEsol+U search for the lowest filling of the orbitals, 2 runs (24 atoms, 12 k-points, spin-polarised, light settings): 6 to 19 s each on 4 vCPUs (AMD EPYC).", "PBEsol+U relaxation (24 atoms, 36 k-points, spin-polarised, 5 steps): 10 s on 16 vCPUs (AMD EPYC).", "PBEsol+U single point with band energies, 2 runs (24 atoms, 144 k-points, spin-polarised): 13 s (bands at 15 k-points) and 35 s (bands at 94 k-points) on 16 vCPUs (AMD EPYC).", "PBEsol+U DFPT permittivity and Born charges with their ground state (24 atoms, 36 k-points, further k-points of its own for the field's response, spin-polarised): 29 s on 16 vCPUs (AMD EPYC).", "phonopy, phonon spectrum and thermal properties from given force constants (12 atoms): 8 s on 4 vCPUs (AMD EPYC).", "phonopy, phonon density of states from given force constants (12 atoms): 4 s on 4 vCPUs (AMD EPYC).", "phonopy, phonon dispersion from given force constants (12 atoms): 2 s on 4 vCPUs (AMD EPYC).", "Together these used 17 vCPU-hours."]}}